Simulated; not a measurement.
{"formula": "C10H22N4O8", "space_group": "P1", "property": "refractive index and optical absorption", "method": {"name": "r²SCAN+rVV10 by independent particles, moved to HSE06's gap, without excitons, local fields, phonons or spin–orbit coupling", "program": "dft", "known_error": "In our tests on three crystals of molecules or rare-gas atoms the refractive index was 6 to 9% too high, partly because their relaxed cells are denser than the measured ones."}, "notes": ["Local fields, which are strong in a molecule or a molecular ion, would lower the index most along its bonds, and can halve the birefringence, though they hardly changed a carbonate's.", "The onsets rest on HSE06's gap, which is too narrow in such crystals, and leave out excitons, which lower a real edge and so take back much of that error, or reverse it. In our two tests, that gap lay 0.3 and 0.4 eV above the measured edge of absorption.", "Coordinates of k are in the reciprocal axes of the conventional cell.", "The remaining notes are on the crystal's structure and ground state.", "In a crystal of molecules, the gap in r²SCAN+rVV10 was typically 35 to 45% narrower than by G₀W₀ in our tests."], "caution": "The crystal's structure or ground state is in some doubt; see the notes after the results.", "structure": {"cell": {"a": 5.305, "b": 7.574, "c": 9.643, "alpha": 109.77, "beta": 96.41, "gamma": 100.54}, "sites": [["C", "1a", 0, 0, 0], ["C", "1a", 0.0155, 0.0322, 0.1654], ["C", "1a", 0.0333, 0.5385, 0.1334], ["C", "1a", 0.2816, 0.6407, 0.1778], ["C", "1a", 0.348, 0.1451, 0.3921], ["C", "1a", 0.4671, 0.6982, 0.3209], ["C", "1a", 0.6225, -0.0192, 0.7145], ["C", "1a", 0.6829, 0.807, 0.7457], ["C", "1a", 0.7465, 0.8513, 0.914], ["C", "1a", 0.8591, 0.4504, 0.2151], ["H", "1a", 0.0094, 0.1355, 0.981], ["H", "1a", 0.0054, 0.9755, 0.4043], ["H", "1a", 0.0628, 0.858, 0.6981], ["H", "1a", 0.1682, 0.9465, 0.9619], ["H", "1a", 0.2056, 0.5572, 0.3957], ["H", "1a", 0.2176, 0.4615, 0.8144], ["H", "1a", 0.2541, 0.0554, 0.5597], ["H", "1a", 0.3981, 0.2213, 0.2133], ["H", "1a", 0.3701, 0.6922, 0.0982], ["H", "1a", 0.4405, 0.2542, 0.8087], ["H", "1a", 0.5195, 0.3911, 0.9725], ["H", "1a", 0.5123, 0.6863, 0.6965], ["H", "1a", 0.5819, 0.9013, 0.9605], ["H", "1a", 0.6638, 0.2063, 0.5523], ["H", "1a", 0.7107, 0.3135, 0.4202], ["H", "1a", 0.7495, 0.7153, 0.9296], ["H", "1a", 0.8387, 0.6945, 0.5562], ["H", "1a", 0.8635, 0.104, 0.2085], ["H", "1a", 0.9258, 0.3622, 0.7568], ["H", "1a", 0.9565, 0.6362, 0.7014], ["H", "1a", 0.9729, 0.8915, 0.1763], ["H", "1a", 0.9411, 0.5136, 0.0199], ["O", "1a", 0.0487, 0.4847, 0.7787], ["O", "1a", 0.4028, 0.634, 0.4253], ["O", "1a", 0.3962, 0.008, 0.7286], ["O", "1a", 0.4797, 0.3924, 0.8713], ["O", "1a", 0.6335, 0.3592, 0.1441], ["O", "1a", 0.6832, 0.8025, 0.338], ["O", "1a", 0.7986, 0.087, 0.6836], ["O", "1a", 0.9404, 0.4674, 0.3496], ["N", "1a", 0.1914, 0.0485, 0.454], ["N", "1a", 0.2716, 0.1403, 0.2542], ["N", "1a", 0.585, 0.2489, 0.471], ["N", "1a", 0.8994, 0.7453, 0.6702]], "relaxed_in": "r²SCAN+rVV10", "starting_structure": "a measured one from the Crystallography Open Database"}, "values": {"refractive_index_at_long_wavelengths": 1.63, "electronic_permittivity": 2.65, "refractive_index_at_589_nm": 1.65, "refractive_index_at_589_nm_by_polarisation": {"at 39° from b": 1.52, "at 15° from c": 1.64, "at 32° from a": 1.78}, "birefringence_at_long_wavelengths": 0.239, "birefringence_at_589_nm": 0.264, "abbe_number": 37, "onset_of_direct_absorption_at_1_per_μm_eV": 4.19, "onset_above_band_gap_eV": 0.05, "onset_of_direct_absorption_at_10_per_μm_eV": 4.93, "direct_absorption_at_589_nm_per_μm": 0, "efficiency_of_an_ideal_solar_cell_0.5_μm_thick_by_direct_absorption_percent": 0.0}, "ground_state": {"method": "r²SCAN+rVV10", "program": "dft", "energy_above_hull_meV_per_atom": 110, "magnetic_order": "none"}, "notes_on_the_results": {"notes": ["Every transition is moved up by 1.09 eV, which makes the least direct gap 4.19 eV, as in HSE06. The band gap in HSE06 is 4.14 eV, and without phonons nothing is absorbed between the two.", "The transition across r²SCAN+rVV10's least direct gap, at the zone-boundary point k = (0.5, 0, 0), is weak: its Kane energy 2|p|²/m is 0.03 eV, as a mean over polarisations. The first transition at that point whose mean Kane energy is 1 eV or more lies 0.89 eV higher.", "Some polarisation reaches 1 per μm at 4.19 eV, and at 4.93 eV all of them do, a spread of 0.75 eV. The first polarisation lies at 14° from b and the last at 12° from c, 82° apart. In between, the strongest absorption falls back to 0.92 per μm, at 4.34 eV.", "Up to 11 eV, the mean ε₂, smoothed by 0.1 eV, has 6 peaks, of which the lowest in energy and the most prominent are 1.7 at 5.1 eV, 2.0 at 7.5 eV, 2.0 at 7.8 eV and 1.3 at 8.6 eV.", "The remaining notes are on the crystal's structure and ground state.", "The crystal's relaxation moved far from the starting structure.", "Its volume ends 8% smaller than in the measured structure from which it began. The calculation leaves out thermal and zero-point expansion."]}, "run_times": {"this_property": ["HSE06 single point with band energies (44 atoms, 24 k-points, bands at 5 k-points): 35 s on 16 vCPUs (AMD EPYC).", "r²SCAN+rVV10 single point with independent-particle optics (44 atoms, 60 k-points, 30-point k-mesh for the optics, 160 bands, k·p interpolation between the k-points): 38 s on 16 vCPUs (AMD EPYC).", "r²SCAN+rVV10 single point with independent-particle optics (44 atoms, 60 k-points, 1 k-point for the optics, 59 empty bands): 38 s on 16 vCPUs (AMD EPYC).", "Together these used 30 vCPU-minutes."]}}